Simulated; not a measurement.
{"formula": "BaSb2B4O12", "space_group": "C2/c", "property": "vacancy", "of": {"defect": "O vacancy", "site": ["O", "8f", 0.1939, 0.1824, 0.1486], "charge": 0}, "method": {"name": "r²SCAN supercell, relaxed in a fixed cell", "program": "dft", "known_error": "In 25 pure metals the vacancy's energy was 0.3 eV from the measured one on average and up to 1.1 eV off, and O's in twelve oxides 0.8 eV and up to 1.9; no alloy or metallic compound was checked, and of magnetic compounds only two oxides, whose O vacancies were 0.3 and 0.9 eV too high."}, "notes": ["It is in a supercell of 114 atoms that repeats every 11.9 Å.", "In the compound the chemical potential of O is at most its element's, and wherever it is lower, the vacancy costs less by as much.", "Only the neutral defect was calculated, though in a crystal with a gap a charged one may cost less.", "An element's sites are numbered in the order in which the structure lists them.", "The values leave out spin–orbit coupling.", "The remaining notes are on the crystal's structure and ground state.", "The gap in r²SCAN is typically 20 to 30% too narrow, by our tests."], "values": {"formation_energy_with_its_atom_put_in_its_element_eV": 3.63, "the_same_with_no_atom_moved_eV": 4.25, "element_as": "O₂ molecules", "change_of_net_moment_muB": 0.0}, "structure": {"cell": {"a": 6.982, "b": 11.857, "c": 11.108, "beta": 102.64}, "sites": [["Ba", "4e", 0, 0.5339, 0.25], ["Sb", "4c", 0.25, 0.25, 0], ["Sb", "4e", 0, 0.1924, 0.25], ["B", "8f", 0.1175, 0.0273, 0.8915], ["B", "8f", 0.1482, 0.1719, 0.6203], ["O", "8f", 0.0279, 0.2617, 0.5872], ["O", "8f", 0.0768, 0.0621, 0.6232], ["O", "8f", 0.1531, 0.3186, 0.3423], ["O", "8f", 0.1627, 0.0768, 0.3543], ["O", "8f", 0.1939, 0.1824, 0.1486], ["O", "8f", 0.2255, 0.4049, 0.0624]], "relaxed_in": "r²SCAN", "starting_structure": "a measured one from the Crystallography Open Database"}, "ground_state": {"method": "r²SCAN", "program": "dft", "energy_above_hull_meV_per_atom": 0, "magnetic_order": "none"}, "notes_on_the_results": {"notes": ["Of the sites that DFT relaxed, the cheapest is O5.", "Relaxing moves the nearest atoms: 2 Sb by 0.20 Å inwards. The only distance that shortens by 0.4 Å or more, to under 3.6 Å, is Sb–Sb, from 3.65 to 3.20 Å.", "The crystal's gap in r²SCAN is 4.34 eV, and the vacancy leaves 2.0 electrons in it, about 1.0 eV above the valence band, and 2.0 empty states in it, about 3.7 eV above the valence band.", "A learned potential (PET-OMat) gave DFT its first guess, and found no other low minimum by pushing the atoms around this vacancy. From the undistorted crystal, DFT reached the same energy. Further sites were relaxed only with that potential, which puts O1, O6, O4 and 2 more higher, though it can misrank them."]}, "run_times": {"this_property": ["The learned potential PET-OMat, relaxations of a supercell with a vacancy (113 atoms, 6 defect positions): 2.9 min on 16 vCPUs (AMD EPYC).", "r²SCAN relaxation in a fixed cell, 3 runs (4 k-points): from 28 s (114 atoms, 6 steps) to 36 s (113 atoms, 6 steps) on 16 vCPUs (AMD EPYC), summing to 98 s.", "r²SCAN single point, 7 runs: from 14 s (38 atoms, 48 k-points) to 52 s (113 atoms, 16 k-points) on 16 vCPUs (AMD EPYC), summing to 3.5 min.", "r²SCAN single point (38 atoms, 12 k-points): 16 s on 4 vCPUs (Intel Xeon).", "Together these used 2.2 vCPU-hours.", "Its runs, timed or not, include those on the perfect crystal, but not any shared ones behind its element's energy."]}}